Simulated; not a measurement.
{"formula": "TiNiPd6", "space_group": "P4/mmm", "property": "relaxed structure and formation energy", "method": {"name": "r²SCAN", "program": "dft", "known_error": "On magnetic metals in our tests, it missed measured formation enthalpies by 0.08 eV per atom and volumes by 2% on average. Its competing phases and elements may have used any of our builds. Put on one zero, their energies agreed within 0.13 meV per atom in nine of ten, but about one magnetic run in fifty ended in another state."}, "notes": ["A learned potential took the relaxation's first steps, and DFT finished it. No distortion of lower symmetry was looked for, except any that an order of spins or orbitals brings, so the crystal may be unstable against one.", "The hull is built from a list of measured and predicted phases of these elements, in the same method. Most of those were relaxed by a learned potential and then loosely by DFT, which in a few left the potential's cell as it was.", "In our tests the cohesive energies of 22 transition metals missed by 0.4 eV per atom on average, and a compound carries its elements' errors in proportion.", "The states at the Fermi level are averaged over about 0.1 eV.", "A label such as Pd1 counts that element's sites, in the structure's order.", "The formation energy is relative to ω-Ti (lower in r²SCAN than its usual form), ferromagnetic fcc Ni and fcc Pd (ferromagnetic in r²SCAN, unlike the real metal; the moments lower that metal by about 10 meV per Pd atom).", "Our list of phases has no other structure of this formula, so none was compared.", "A non-collinear magnetic order, of which none was calculated, may be lower.", "r²SCAN can give a metal moments that are too large, or that the real one lacks, and can choose the wrong order."], "values": {"formation_energy_eV_per_atom": -0.338, "energy_above_hull_meV_per_atom": 42, "cohesive_energy_eV_per_atom": 4.58, "band_gap_eV": 0.0, "states_at_fermi_level_per_eV_per_atom": 0.68, "unenhanced_sommerfeld_coefficient_mJ_per_K2_per_mol_of_atoms": 1.6, "density_g_per_cm3": 10.69, "volume_Å3_per_atom": 14.47, "magnetic_order": "antiferromagnetic", "kind_of_order_is_decided_in_this_method": true, "net_moment_μB_per_formula_unit": 0.0, "dimensions_of_bonding": 3, "is_polar": false, "nearest_neighbours_Å": {"Pd–Pd": 2.73, "Ti–Pd": 2.73, "Ni–Pd": 2.74}, "neighbours": {"Ti": "12 Pd (8 at 2.73 and 4 at 2.74 Å) [cuboctahedron]", "Ni": "12 Pd at 2.74 Å [cuboctahedron]", "Pd1": "8 Pd at 2.73 Å, 2 Ti at 2.74 Å and 2 Ni at 2.74 Å [cuboctahedron]", "Pd2": "2 Ti at 2.73 Å, 8 Pd (6 at 2.73 and 2 at 2.74 Å) and 2 Ni at 2.74 Å [cuboctahedron]"}, "shortest_distances_of_other_pairs_Å": {"Ti–Ti": 3.86, "Ni–Ni": 3.86, "Ti–Ni": 3.87}, "lowest_mixture_of_other_formulas": [{"formula": "TiPd5", "space_group": "Cmmm", "share_of_atoms": 0.5, "formation_energy_eV_per_atom": -0.491, "structure_is_by_analogy": true}, {"formula": "TiPd8", "space_group": "I4/mmm", "share_of_atoms": 0.375, "formation_energy_eV_per_atom": -0.357, "structure_is_by_analogy": true}, {"formula": "Ni", "share_of_atoms": 0.125}], "energy_above_that_mixture_meV_per_atom": 42}, "structure": {"cell": {"a": 5.478, "c": 3.858}, "sites": [["Ti", "1a", 0, 0, 0], ["Ni", "1c", 0.5, 0.5, 0], ["Pd", "2f", 0, 0.5, 0], ["Pd", "4k", 0.2497, 0.2497, 0.5]], "relaxed_in": "r²SCAN", "before_relaxation": {"source": "a calculated one from the Alexandria database", "space_group": "P4/mmm", "cell": {"a": 5.52, "c": 3.898}, "sites": [["Ti", "1a", 0, 0, 0], ["Ni", "1c", 0.5, 0.5, 0], ["Pd", "2f", 0, 0.5, 0], ["Pd", "4k", 0.2502, 0.2502, 0.5]]}}, "run_times": {"relaxation_and_ground_state": ["The learned potential PET-OMat, first guess at the structure, which DFT may not use (8 atoms): 8 s on 4 vCPUs (Intel Xeon).", "r²SCAN single point, 8 runs: from 8 s (8 atoms, 300 k-points, light settings) to 43 s (8 atoms, 784 k-points, spin-polarised) on 4 vCPUs (AMD EPYC), summing to 3.3 min.", "r²SCAN single point, 5 runs (spin-polarised): from 19 s (16 atoms, 192 k-points, light settings) to 65 s (32 atoms, 200 k-points) on 16 vCPUs (AMD EPYC), summing to 2.6 min.", "r²SCAN relaxation, 3 runs (spin-polarised, 4 steps): from 14 s (8 atoms, 320 k-points) to 82 s (32 atoms, 200 k-points) on 16 vCPUs (AMD EPYC), summing to 1.9 min.", "r²SCAN single point (16 atoms, 150 k-points, spin-polarised, light settings): 34 s on 4 vCPUs (AMD EPYC).", "r²SCAN single point with band energies (16 atoms, 400 k-points, bands at 118 k-points, spin-polarised): 40 s on 16 vCPUs (AMD EPYC).", "Together these used 1.7 vCPU-hours."]}}